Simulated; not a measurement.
{"formula": "TiNiSb", "space_group": "F-43m", "property": "relaxed structure and ground state", "method": {"name": "BLYP", "program": "dft", "in_general": "The crystal is relaxed with density functional theory in a plane-wave PAW code, using BLYP, a GGA functional, with spin. DFT starts from a learned potential's guess (PET-MAD or PET-OMat) where that lies near the starting structure, and from the starting structure too where the guess goes far. A few collinear magnetic orders are tried wherever a moment survives, and the relaxation keeps the starting symmetry unless such an order lowers it. All this is at 0 K, for perfectly ordered crystals, without zero-point energy, spin–orbit coupling, a Hubbard U or long-range dispersion forces."}, "values": {"volume_Å3_per_atom": 18.44, "density_g_per_cm3": 6.85, "formation_energy_eV_per_atom": -0.422, "band_gap_eV": 0.0, "magnetic_order": "none"}, "structure": {"cell": {"a": 6.048}, "sites": [["Ti", "4a", 0, 0, 0], ["Ni", "4c", 0.25, 0.25, 0.25], ["Sb", "4b", 0.5, 0.5, 0.5]], "relaxed_in": "BLYP", "starting_structure": "a measured one from the Crystallography Open Database", "before_relaxation": {"space_group": "F-43m", "cell": {"a": 5.878}, "sites": [["Ti", "4a", 0, 0, 0], ["Ni", "4c", 0.25, 0.25, 0.25], ["Sb", "4b", 0.5, 0.5, 0.5]]}}, "measured": ["Measured at an unlisted temperature: a = 5.878 Å (Acta Physica Polonica, A 44, 147, 1973; COD 1539550). The relaxed volume is 8.9% larger."], "notes_on_the_results": {"notes": ["Relaxed TiNiSb: space group F-43m, 3 atoms in the primitive cell, 18.44 Å³ per atom, 6.85 g/cm³", "Neighbours: Ti has 4 Ni at 2.62 Å and 6 Sb at 3.02 Å. Ni has 4 Sb at 2.62 Å and 4 Ti at 2.62 Å. Sb has 4 Ni at 2.62 Å and 6 Ti at 3.02 Å.", "Formation energy: −0.422 eV per atom, from hcp Ti (space group P6_3/mmc), ferromagnetic fcc Ni (space group Fm-3m) and rhombohedral Sb (space group R-3m).", "Magnetism: no moments. No lower state came from starting with parallel or opposed spins.", "Band gap (BLYP): none, so it is a metal. The density of states at the Fermi level, averaged over about 0.1 eV, is 1.24 per eV per atom."]}, "run_times": {"this_calculation": ["BLYP single point, 11 runs: from 2 s (3 atoms, 8×8×8 k-mesh, light settings) to 58 s (6 atoms, 256 k-points, spin-polarised, light settings) on 4 vCPUs, summing to 2.4 min.", "BLYP relaxation, 2 runs (3 atoms): 6 s (9×9×9 k-mesh, 5 steps) and 13 s (16×16×16 k-mesh, 3 steps) on 4 vCPUs (AMD EPYC).", "BLYP single point with band energies (3 atoms, 9×9×9 k-mesh, bands at 132 k-points): 7 s on 4 vCPUs (Intel Xeon).", "Together these used 11 vCPU-minutes."]}}